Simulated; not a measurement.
{"what": "The least recoil energy that knocks CuO off a surface, as in sputtering and in the ion step of plasma atomic layer etching", "surface": "bare Cu(111), then modified (added O: 9 in the cell, or 13.7 per nm²)", "kick": "It's given to the group CuO, led by its Cu, with ligands that it shared with its neighbours, along the outward normal. All its atoms get the same velocity, whereas a real collision usually hits one. Of a recoil of the Cu alone, only 80% would be the motion of the group as a whole, so its threshold could be quite different.", "series": "Other records change the material, its ending, the modifier, its coverage, the kicked atoms or the angle.", "method": "Born–Oppenheimer molecular dynamics in plane-wave PAW DFT, with r²SCAN in VASP, a cutoff of 400 eV and no dipole correction. It has a shifted 2×2 mesh, Gaussian smearing of 0.2 eV, whose free energy it follows, and the PAW files Cu and O.", "search": "The kicked atoms are given one common velocity, and the rest start still, at 0 K. Velocity Verlet moves them on VASP's forces, with no thermostat and a time step that keeps each move under about 0.1 Å. As bonds stretch, the electrons are solved again from spin-polarised starts, and a lower state is taken. A trial near the threshold then goes back to about where that state became the lower. The energy that it still gains is added to the outward motion of the kicked atoms and their ligands. A trial ends once the leading atom has turned back, or has come clear, with whatever it carries, by 2.5 Å more than the covalent radii's sum and at least 4 Å, or by 0.8 Å less once it's over the whole slab and pulled by under 0.2 eV/Å. One that does neither in 1.6 ps or 700 steps, or that nears the slab's next image, counts as not leaving. One that is clear counts as leaving if it has energy to spare. That is its kinetic energy along the normal, less the binding that remains and the numerical drift of the total energy, of which a hot molecule, or one with atoms that weren't kicked, is charged only its rise's share. The binding comes from the slab and the fragment calculated apart, each neutral and as it stands. Kicks are tried until one that takes it off and one that doesn't lie within 6%. That assumes that a stronger kick never does less, which can fail where the atom runs into others or can take them with it. Where that seemed likely, a weaker kick was tried too.", "limits": "This is one site and one direction, and counts only the first flight. What leaves is taken to be neutral, and the electrons stay in their lowest state that was found. Their total spin is free to change, which a real flight may be too quick for, and would then cost more. There are no vibrations, which would spread the threshold, and no spin–orbit coupling, which would lower it for a heavy open-shell atom. It isn't the ion energy at which sputtering begins, since an ion passes on only part of its energy, and that has to be turned outwards.", "check_against_measurements": "Three thresholds in r²SCAN were checked against electron-beam damage. A threshold's largest part is the energy to free an atom, which was checked by 24 elements' cohesive energies, without zero-point or spin–orbit terms. In r²SCAN those are a mean of 0.36 eV (6%) off, and the differences between elements 0.51 eV (25%), of which 94% have the right sign. The three thresholds meet the marks that were set beforehand, but those differences miss theirs, of 20%, so a comparison between elemental solids is rough. Cu's own cohesive energy is 3.86 eV, 10.7% over the measured one (Kittel, 2005). Its bonds to other elements weren't checked.", "slab": "Cu₆₀O₉, over 66 Å². The slab was cut from the bulk crystal, with 5 atomic layers. The lowest 2 are held at the bulk's places. The modified layer is the lowest, in r²SCAN+rVV10 in our DFT code, of those that learned potentials proposed after 8,055 trial structures. A plasma leaves a layer that is less ordered, and often thicker. Its lattice is r²SCAN+rVV10's, from our DFT code. Its free atoms were relaxed in r²SCAN in VASP, to a largest force of 0.03 eV/Å.", "threshold_in_r²SCAN": {"eV": 11.0, "between_eV": [10.71, 11.33], "found": "as the middle of those two kicks, to within 2.8%", "the_Cu_leaves_just_above_it_as": "Cu"}, "the_kicked_atoms": {"about": "In r²SCAN, before the kick. Bonds are judged by distance, up to 1.25 times the covalent radii's sum, but none is counted between a compound's cations, and only one for an H on a non-metal. Bader's charges scatter by about 0.1 e between like atoms.", "kicked_mass_Da": 79.5, "depth_of_the_Cu_under_the_highest_atom_Å": 0.93, "bonds_to_the_rest_Å": {"Cu–Cu": [2.59, 2.6, 2.76, 2.77], "Cu–O": [1.85], "O–Cu": [1.81, 1.81]}, "bonds_within_the_group_Å": {"Cu–O": [1.81]}, "Bader_charges_e": {"the_kicked_Cu": 0.59, "the_whole_group": -0.43, "mean_of_the_atoms_that_hold_it": {"Cu": 0.63, "O": -1.09}}}, "frozen_removal_energy": {"about": "The energy to take the kicked atoms far away with every atom frozen, theirs and the slab's, as single points on the r²SCAN structure. The slab and the free atoms are each neutral, and each the lowest that a few starting spins led to. The other methods start from r²SCAN's electronic states, and only rVV10 has long-range dispersion. Nothing relaxes, so it's more than a desorption energy.", "eV": {"r²SCAN": 7.44, "r²SCAN+rVV10": 7.78, "PBEsol": 7.64, "RPBE": 5.9}, "the_methods": "agree that it costs energy", "spread_eV": 1.88, "spread_%_of_r²SCAN's": 25.3, "moments_in_r²SCAN_μB": {"free CuO": 1, "the slab that is left": 0.06}}, "trials_in_r²SCAN": [{"kick_eV": 10.71, "outcome": "the Cu turned back", "after_fs": 225, "steps_calculated": 89, "highest_rise_of_the_group's_centre_Å": 4.64, "gained_by_changes_of_spin_state_eV": 0.05, "drift_of_the_total_energy_%_of_the_kick": -2.1}, {"kick_eV": 11.33, "outcome": "Cu leaves", "kicked_atoms_that_the_Cu_left_behind": ["O"], "after_fs": 147, "steps_calculated": 66, "highest_rise_of_the_group's_centre_Å": 4.46, "kinetic_energy_along_the_normal_eV": 1.49, "binding_that_remains_eV": 0.16, "spare_eV": 1.43, "gained_by_changes_of_spin_state_eV": 0.02, "drift_of_the_total_energy_%_of_the_kick": -0.9}, {"kick_eV": 11.98, "outcome": "Cu leaves", "kicked_atoms_that_the_Cu_left_behind": ["O"], "after_fs": 123, "steps_calculated": 60, "highest_rise_of_the_group's_centre_Å": 4.32, "kinetic_energy_along_the_normal_eV": 3.35, "binding_that_remains_eV": 0.11, "spare_eV": 3.27, "gained_by_changes_of_spin_state_eV": 0.02, "drift_of_the_total_energy_%_of_the_kick": -0.3}, {"kick_eV": 13.39, "outcome": "Cu leaves", "kicked_atoms_that_the_Cu_left_behind": ["O"], "after_fs": 111, "steps_calculated": 60, "highest_rise_of_the_group's_centre_Å": 4.38, "kinetic_energy_along_the_normal_eV": 5.54, "binding_that_remains_eV": 0.11, "spare_eV": 5.44, "gained_by_changes_of_spin_state_eV": 0.02, "drift_of_the_total_energy_%_of_the_kick": 0.0}], "the_slowest_flight_that_left": {"about": "In r²SCAN, after the kick of 11.33 eV. The rise, the kinetic energy and the pull are along the normal, for the centre of mass of the kicked atoms with any ligands that hung on them, less any that have broken away. Their moment is that within the PAW spheres, which hold only part of it.", "columns": ["fs", "rise_Å", "kinetic_energy_eV", "the_cell's_potential_energy_eV", "pull_back_eV_per_Å", "moment_μB"], "rows": [[9.93, 0.51, 10.03, 1.2, 4.2, 0.0], [20.69, 1.01, 7.83, 2.76, 4.55, 0.03], [33.89, 1.54, 5.61, 3.64, 3.94, 0.02], [47.69, 2.0, 3.88, 3.35, 2.92, 0.01], [64.28, 2.51, 4.58, 4.95, -5.17, 0.05], [79.85, 3.06, 4.92, 5.06, 3.07, 0.11], [94.54, 3.52, 3.22, 6.24, 3.73, 0.0], [117.28, 4.05, 1.44, 7.7, 3.29, 0.39]], "hardest_pull_eV_per_Å": 4.55, "at_a_rise_of_Å": 1.01, "as_Cu_comes_clear": {"angle_from_the_normal_deg": 37, "kinetic_energy_of_its_sideways_motion_eV": 0.83, "kinetic_energy_of_the_slab_eV": 1.99, "largest_move_of_an_atom_of_the_slab_Å": 0.85}}, "tests_of_the_method": {"The frozen removal energy in r²SCAN on a shifted 4×4 mesh": {"eV": 7.53, "difference_eV": 0.1, "difference_%": 1.3}}, "structure": {"about": "In Å, with atoms counted from 0.", "cell": [[8.721, 0.0, 0.0], [-4.36, 7.553, 0.0], [0.0, 0.0, 25.5]], "symbols": ["Cu", "Cu", "Cu", "Cu", "Cu", "Cu", "Cu", "Cu", "Cu", "Cu", "Cu", "Cu", "Cu", "Cu", "Cu", "Cu", "Cu", "Cu", "Cu", "Cu", "Cu", "Cu", "Cu", "Cu", "Cu", "Cu", "Cu", "Cu", "Cu", "Cu", "Cu", "Cu", "Cu", "Cu", "Cu", "Cu", "Cu", "Cu", "Cu", "Cu", "Cu", "Cu", "Cu", "Cu", "Cu", "Cu", "Cu", "Cu", "Cu", "Cu", "Cu", "Cu", "Cu", "Cu", "Cu", "Cu", "Cu", "Cu", "Cu", "Cu", "O", "O", "O", "O", "O", "O", "O", "O", "O"], "positions": [[-1.454, 2.518, 2.0], [-1.454, 5.035, 2.0], [-3.634, 6.294, 2.0], [0.727, 1.259, 2.0], [0.727, 3.776, 2.0], [2.907, 0.0, 2.0], [2.907, 2.518, 2.0], [2.907, 5.035, 2.0], [0.727, 6.294, 2.0], [5.087, 1.259, 2.0], [5.087, 3.776, 2.0], [7.267, 0.0, 2.0], [-0.727, 1.259, 4.056], [-0.727, 3.776, 4.056], [-2.907, 5.035, 4.056], [1.454, 0.0, 4.056], [1.454, 2.518, 4.056], [-0.727, 6.294, 4.056], [3.634, 1.259, 4.056], [3.634, 3.776, 4.056], [1.454, 5.035, 4.056], [5.814, 0.0, 4.056], [5.814, 2.518, 4.056], [3.634, 6.294, 4.056], [-0.009, -0.009, 6.096], [-0.002, 2.49, 6.116], [-2.179, 3.771, 6.127], [-2.193, 6.28, 6.11], [2.178, 1.25, 6.164], [0.003, 5.02, 6.114], [4.353, -0.018, 6.116], [4.345, 2.501, 6.11], [2.16, 3.752, 6.117], [2.159, 6.271, 6.125], [6.533, 1.256, 6.112], [4.359, 5.018, 6.088], [-3.681, 6.262, 8.14], [0.705, 1.191, 8.175], [-1.484, 2.466, 8.17], [-1.483, 5.057, 8.149], [2.891, 0.029, 8.194], [0.72, 3.724, 8.157], [0.79, 6.237, 8.248], [5.089, 1.237, 8.15], [2.873, 2.453, 8.229], [2.878, 5.036, 8.142], [7.243, -0.024, 8.148], [5.178, 3.783, 8.172], [-2.358, 9.431, 10.939], [3.59, 0.985, 12.729], [4.72, -0.01, 10.406], [0.643, 6.133, 12.636], [3.223, 8.67, 10.438], [3.701, 4.627, 11.837], [2.554, 6.285, 10.228], [9.482, 4.172, 10.722], [4.741, 2.524, 10.319], [6.777, 6.044, 12.646], [5.134, 6.673, 10.733], [6.728, 4.248, 10.532], [12.407, 3.795, 9.41], [-0.772, 6.356, 9.522], [5.533, 5.105, 11.657], [1.915, 5.192, 11.722], [9.409, 0.86, 10.14], [-0.569, 3.339, 9.763], [1.523, 8.822, 11.087], [8.047, 6.937, 13.579], [-0.943, 10.152, 11.883]], "held_atoms": [0, 1, 2, 3, 4, 5, 6, 7, 8, 9, 10, 11, 12, 13, 14, 15, 16, 17, 18, 19, 20, 21, 22, 23], "kicked_atoms": [57, 67], "direction_of_the_kick": [0, 0, 1], "moves_of_over_0.2_Å_by_the_end_of_the_trial_at_11.33_eV": {"Cu 48": [0.11, -0.21, 0.19], "Cu 49": [-0.2, -0.26, 0.79], "Cu 51": [-0.28, -0.15, 0.75], "Cu 53": [-0.26, -0.16, 0.04], "Cu 55": [-0.13, 0.22, 0.14], "Cu 57": [1.02, 0.69, 5.43], "O 62": [-0.31, -0.13, -0.1], "O 63": [-0.33, 0.18, 0.41], "O 67": [-0.07, -0.05, 0.6], "O 68": [-0.06, -0.25, 0.36]}}, "run_times": ["r²SCAN relaxation in VASP (69 atoms): 3,368 s on 32 vCPUs (Intel Xeon).", "single point in VASP (r²SCAN), 7 runs (67 to 69 atoms): 601 to 3,125 s each on 32 vCPUs (AMD EPYC, Intel Xeon).", "single points of a free atom or molecule in VASP, in several spin states (r²SCAN), 2 runs (1 to 2 atoms): 79 to 180 s each on 16 vCPUs (AMD EPYC).", "a leg of a r²SCAN trajectory in VASP, 22 runs (69 atoms): 1,920 to 10,410 s each on 32 vCPUs (AMD EPYC, Intel Xeon).", "single points in VASP (r²SCAN, r²SCAN+rVV10, PBEsol, RPBE), 2 runs (67 to 69 atoms): 418 to 1,210 s each on 32 vCPUs (AMD EPYC).", "single points of a free atom or molecule in VASP, in several spin states (r²SCAN, r²SCAN+rVV10, PBEsol, RPBE) (2 atoms): 215 s on 16 vCPUs (AMD EPYC).", "r²SCAN single point in VASP, with Bader's charges by critic2 (69 atoms): 434 s on 32 vCPUs (AMD EPYC)."]}